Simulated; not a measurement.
{"formula": "Ce3MnBi5", "space_group": "P6_3/mcm", "property": "Bader charges", "method": {"name": "r²SCAN+rVV10, with Bader's analysis of the density", "program": "our DFT code", "known_error": "In our tests on over 100 crystals, our DFT code's and VASP's mean charges of an element differed by 0.01 e in the median, and by about 0.3 e at most, in perchlorates, where our DFT code's match a calculation with all the electrons."}, "notes": ["Sites are numbered by element in the order of the structure's list, and are given only where an element's atoms differ by 0.05 e or more.", "A Bader charge is not an oxidation state: in a salt it's usually smaller, and in an alloy it also counts how the atoms share the space.", "Our own script averages the atoms' charges, and gives any maximum of the density on a bond between two like atoms of a non-metal or metalloid to those atoms.", "Electrons between the atoms, as in an electride, count as an atom's unless the density has a maximum there.", "The values leave out spin–orbit coupling.", "The remaining notes are on the crystal's structure and ground state.", "r²SCAN leaves the 4f electron of trivalent Ce at the Fermi level, which can make an insulator a metal. A partly filled 4f shell has several states in r²SCAN, and a calculation can end in one that is up to 0.1 eV per atom above the lowest.", "r²SCAN+rVV10 can give a metal moments that are too large, or that the real one lacks, and can choose the wrong order."], "values": {"mean_charges_e": {"Ce": 1.38, "Mn": 0.66, "Bi": -0.96}, "charges_of_unlike_sites_e": {"Bi1": -0.88, "Bi2": -1.01}, "mean_basin_volumes_Å3": {"Ce": 23.0, "Mn": 15.0, "Bi": 34.8}}, "structure": {"cell": {"a": 9.625, "c": 6.433}, "sites": [["Ce", "6g", 0.3799, 0, 0.25], ["Mn", "2b", 0, 0, 0], ["Bi", "4d", "1/3", "2/3", 0], ["Bi", "6g", 0.7431, 0, 0.25]], "relaxed_in": "r²SCAN+rVV10", "starting_structure": "a measured one from the Crystallography Open Database"}, "ground_state": {"method": "r²SCAN+rVV10", "program": "our DFT code", "energy_above_hull_meV_per_atom": 25, "magnetic_order": "ferromagnetic"}, "run_times": {"this_property": ["Our DFT code, r²SCAN+rVV10 single point with Bader charges (18 atoms, 200 k-points, spin-polarised): 2.6 min on 16 vCPUs (AMD EPYC)."]}}